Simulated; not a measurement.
{"material": "amorphous GaTbO₃ on monolayer WSe₂", "family": "amorphous insulators on monolayer channels", "design": {"channel": "WSe2", "host": "Ga", "guest": "Tb", "share": 0.5, "nitrogen": 0}, "what": "one cell of amorphous GaTbO₃", "formula": "Ga22Tb22O66", "method": "Quenched from the melt with the learned potential PET-MAD, which also gave the vibrations, and relaxed with its cell in r²SCAN (our DFT code). The gap with vibrations is from one snapshot, so its difference from the gap at rest is noisy. A gap is at Γ. It passes over one filled level for every 20 anions, and up to as many empty ones that are spread over fewer than ten atoms. The optical permittivity is from r²SCAN in VASP.", "check_against_measurements": {"summary": "This method failed its check, against 20 barriers for holes by photoemission on MoS₂ and WS₂ of one or more layers. A change of insulator was 1.31 eV off (root mean square), where 0.5 was allowed and predicting no change gives 1.28. The values were 1.0 eV off, and the worst, one each of TiO₂ and ZnO, 2.5 eV. Three changes of channel on silica were 0.95 eV off, against 0.57. Six conduction edges by internal photoemission were from 0.4 eV too low to 1.4 eV too high. These figures are from before hydrogen was tethered to the anions in the melt. The channel's gap, which the barrier for electrons subtracts, is unchecked, as are the density, the permittivity and the bonds.", "properties": {}}, "known_limit": "Where our DFT code holds a lanthanide's 4f shell in the core, it uses pslibrary's PAW files with an added f projector. That projector was set by agreement with VASP, so a repeat in VASP isn't wholly independent.", "caveats": ["The learned potential treated Tb as Y. DFT has Tb with its 4f shell in the core, so the edges leave out any 4f levels.", "By our own rule, a cell is partly crystallised if its cations' strongest Bragg peak is over half a perfect crystal's. Glassy ones have 0.15 to 0.4 of it, and some lie between.", "The hybrid's gaps of these glasses can miss those of real films by about 2 eV either way. Silica's is 9.9 eV against a measured 8.9 (Afanas'ev and Stesmans, 2000)."], "quench_ps": 14.1, "partly_crystallised": false, "density_g_cm3": 6.869, "optical_permittivity_zz": 3.666, "gap_ev": {"r2scan": 3.498, "hse06": 4.56, "dielectric_dependent_pbe0": 5.51, "dielectric_dependent_pbe0_with_vibrations": 5.198}, "cations": {"Ga": {"anions_around": 4.545, "median_bond_angstrom": 1.881}, "Tb": {"anions_around": 6.773, "median_bond_angstrom": 2.344}}, "largest_force_left_ev_angstrom": 0.024, "structure_from_learned_potential": {"lattice_angstrom": [[11.398, 0.0, 0.0], [0.0, 11.398, 0.0], [0.0, 0.0, 11.398]], "sites_fractional": [["O", 0.9429, 0.1948, 0.7064], ["O", 0.7383, 0.4164, 0.3728], ["O", 0.6535, 0.4398, 0.8811], ["Tb", 0.4791, 0.5473, 0.7831], ["O", 0.6756, 0.8912, 0.6887], ["Ga", 0.7102, 0.7325, 0.723], ["O", 0.3004, 0.6324, 0.891], ["O", 0.9481, 0.918, 0.6651], ["O", 0.3304, 0.2116, 0.9278], ["Tb", 0.0154, 0.384, 0.0447], ["O", 0.7312, 0.882, 0.2636], ["Ga", 0.2804, 0.0629, 0.6095], ["O", 0.2891, 0.8715, 0.2725], ["O", 0.1248, 0.3956, 0.5116], ["Ga", 0.3923, 0.8994, 0.1376], ["O", 0.6518, 0.1732, 0.2981], ["Ga", 0.6388, 0.7536, 0.2721], ["Tb", 0.131, 0.2788, 0.3484], ["Ga", 0.8622, 0.6379, 0.2083], ["Ga", 0.4964, 0.2524, 0.652], ["Ga", 0.8088, 0.9937, 0.7106], ["O", 0.6419, 0.2056, 0.6909], ["O", 0.852, 0.6891, 0.7931], ["Ga", 0.5307, 0.8138, 0.9305], ["O", 0.1504, 0.1445, 0.6378], ["O", 0.4873, 0.7945, 0.2577], ["O", 0.9131, 0.2332, 0.3961], ["O", 0.1211, 0.7185, 0.733], ["O", 0.1183, 0.8052, 0.9902], ["O", 0.2802, 0.9117, 0.6646], ["O", 0.2452, 0.5986, 0.4332], ["Ga", 0.2518, 0.3466, 0.89], ["O", 0.0943, 0.7761, 0.4597], ["O", 0.9733, 0.5722, 0.6003], ["O", 0.3165, 0.3115, 0.3644], ["O", 0.8801, 0.6234, 0.3644], ["Tb", 0.4675, 0.0854, 0.9045], ["Tb", 0.2562, 0.8591, 0.8697], ["Tb", 0.987, 0.0779, 0.5303], ["O", 0.4243, 0.799, 0.4981], ["Tb", 0.3257, 0.4417, 0.518], ["O", 0.7906, 0.0636, 0.5599], ["O", 0.1794, 0.44, 0.7698], ["O", 0.585, 0.9678, 0.4309], ["O", 0.3687, 0.0422, 0.4713], ["Tb", 0.1775, 0.1179, 0.031], ["O", 0.612, 0.6955, 0.8602], ["Ga", 0.155, 0.5895, 0.8302], ["Tb", 0.5883, 0.4927, 0.2608], ["O", 0.437, 0.5477, 0.1564], ["O", 0.8403, 0.2872, 0.1569], ["O", 0.0766, 0.2257, 0.1623], ["O", 0.9845, 0.7465, 0.1715], ["Tb", 0.4953, 0.9399, 0.6272], ["Ga", 0.0902, 0.6668, 0.069], ["O", 0.81, 0.3806, 0.6183], ["Tb", 0.9261, 0.1124, 0.2327], ["Ga", 0.6392, 0.0135, 0.2614], ["Ga", 0.8731, 0.3688, 0.2976], ["O", 0.8412, 0.858, 0.9874], ["O", 0.0993, 0.2502, 0.9026], ["O", 0.2081, 0.422, 0.0284], ["Tb", 0.2423, 0.7448, 0.5752], ["Tb", 0.7273, 0.2455, 0.5047], ["O", 0.0407, 0.5762, 0.946], ["Tb", 0.7823, 0.5587, 0.5226], ["O", 0.819, 0.7419, 0.5817], ["O", 0.5773, 0.3451, 0.1426], ["O", 0.6209, 0.6134, 0.641], ["Tb", 0.0049, 0.3913, 0.6741], ["Ga", 0.9596, 0.7396, 0.6746], ["O", 0.4744, 0.02, 0.2285], ["O", 0.4697, 0.5414, 0.406], ["Ga", 0.5501, 0.3635, 0.9816], ["O", 0.1284, 0.0139, 0.8723], ["O", 0.0195, 0.4332, 0.2821], ["O", 0.5925, 0.9489, 0.9955], ["Ga", 0.4309, 0.9119, 0.3728], ["Ga", 0.7481, 0.9857, 0.9849], ["Tb", 0.0572, 0.5724, 0.4241], ["Ga", 0.6888, 0.2249, 0.1354], ["Ga", 0.072, 0.1355, 0.7862], ["Ga", 0.323, 0.5413, 0.0399], ["O", 0.42, 0.3848, 0.6871], ["O", 0.3294, 0.9972, 0.0216], ["O", 0.4179, 0.1135, 0.6957], ["Tb", 0.344, 0.6596, 0.2816], ["Ga", 0.9836, 0.873, 0.0455], ["O", 0.4077, 0.7805, 0.0287], ["O", 0.3834, 0.614, 0.6288], ["Tb", 0.4495, 0.1822, 0.3557], ["O", 0.2146, 0.6213, 0.1513], ["O", 0.0423, 0.991, 0.1361], ["O", 0.6976, 0.6382, 0.1794], ["O", 0.4153, 0.4357, 0.9341], ["Ga", 0.5124, 0.6543, 0.5181], ["Tb", 0.7692, 0.2703, 0.8117], ["O", 0.4502, 0.9015, 0.8154], ["O", 0.5305, 0.2748, 0.4941], ["O", 0.901, 0.4007, 0.8701], ["Tb", 0.7704, 0.8841, 0.4644], ["O", 0.8822, 0.5231, 0.0995], ["O", 0.7546, 0.071, 0.1257], ["Tb", 0.8086, 0.5598, 0.925], ["Tb", 0.0946, 0.8981, 0.3158], ["O", 0.6177, 0.2118, 0.9681], ["O", 0.1154, 0.0855, 0.3802], ["O", 0.9198, 0.9688, 0.3762], ["O", 0.7914, 0.0696, 0.8517], ["O", 0.6487, 0.6984, 0.4251]]}, "structure_after_r2scan": {"lattice_angstrom": [[11.321, -0.128, 0.266], [-0.128, 11.848, 0.411], [0.266, 0.411, 10.992]], "sites_fractional": [["O", 0.9423, 0.1889, 0.7265], ["O", 0.7304, 0.4115, 0.3701], ["O", 0.639, 0.4273, 0.8855], ["Tb", 0.4813, 0.5573, 0.7919], ["O", 0.6774, 0.8743, 0.6785], ["Ga", 0.7099, 0.7237, 0.7258], ["O", 0.2932, 0.6363, 0.8919], ["O", 0.9331, 0.9249, 0.6738], ["O", 0.3853, 0.2299, 0.9405], ["Tb", 0.0139, 0.383, 0.0434], ["O", 0.7467, 0.8921, 0.2663], ["Ga", 0.275, 0.0468, 0.6039], ["O", 0.3013, 0.8846, 0.2705], ["O", 0.135, 0.3911, 0.4986], ["Ga", 0.42, 0.9169, 0.1322], ["O", 0.6606, 0.1726, 0.3119], ["Ga", 0.6506, 0.7671, 0.2746], ["Tb", 0.1365, 0.2873, 0.3342], ["Ga", 0.8476, 0.6313, 0.1973], ["Ga", 0.4612, 0.2452, 0.6615], ["Ga", 0.7901, 0.9884, 0.7217], ["O", 0.6024, 0.2092, 0.7213], ["O", 0.8422, 0.694, 0.8176], ["Ga", 0.5298, 0.8034, 0.9443], ["O", 0.1483, 0.1299, 0.6274], ["O", 0.5006, 0.8102, 0.2579], ["O", 0.9119, 0.2366, 0.3947], ["O", 0.1022, 0.7155, 0.7294], ["O", 0.1207, 0.8034, 0.9863], ["O", 0.2809, 0.8981, 0.6661], ["O", 0.256, 0.6006, 0.4266], ["Ga", 0.274, 0.3593, 0.8609], ["O", 0.1056, 0.7686, 0.4482], ["O", 0.9691, 0.539, 0.5777], ["O", 0.3238, 0.3254, 0.3417], ["O", 0.8809, 0.6065, 0.354], ["Tb", 0.5086, 0.0852, 0.8885], ["Tb", 0.2711, 0.8764, 0.88], ["Tb", 0.976, 0.0958, 0.5327], ["O", 0.4286, 0.7984, 0.5035], ["Tb", 0.3307, 0.4416, 0.5049], ["O", 0.7754, 0.073, 0.5729], ["O", 0.1702, 0.4646, 0.7609], ["O", 0.5931, 0.9616, 0.4362], ["O", 0.3727, 0.0415, 0.4631], ["Tb", 0.2068, 0.1337, 0.0233], ["O", 0.6005, 0.6887, 0.8706], ["Ga", 0.1454, 0.5945, 0.8352], ["Tb", 0.5891, 0.4925, 0.238], ["O", 0.4337, 0.5512, 0.1428], ["O", 0.8427, 0.2822, 0.1523], ["O", 0.0815, 0.2227, 0.1479], ["O", 0.9642, 0.7397, 0.1532], ["Tb", 0.4946, 0.9365, 0.6229], ["Ga", 0.087, 0.6684, 0.0716], ["O", 0.7969, 0.3643, 0.6261], ["Tb", 0.931, 0.1141, 0.2311], ["Ga", 0.6498, 0.0182, 0.2742], ["Ga", 0.8665, 0.3727, 0.2859], ["O", 0.8673, 0.9015, 0.9618], ["O", 0.1404, 0.2527, 0.8719], ["O", 0.2056, 0.4121, 0.0171], ["Tb", 0.2429, 0.7297, 0.5746], ["Tb", 0.7115, 0.2469, 0.5063], ["O", 0.0297, 0.5733, 0.9622], ["Tb", 0.7868, 0.5494, 0.5248], ["O", 0.8389, 0.7301, 0.5884], ["O", 0.5531, 0.3255, 0.1574], ["O", 0.6282, 0.6089, 0.6478], ["Tb", 0.0141, 0.3854, 0.6745], ["Ga", 0.9523, 0.7645, 0.6992], ["O", 0.4891, 0.0326, 0.228], ["O", 0.4871, 0.5581, 0.3903], ["Ga", 0.517, 0.3329, 0.9834], ["O", 0.1399, 0.0225, 0.8844], ["O", 0.0195, 0.4299, 0.2582], ["O", 0.5907, 0.926, 0.0238], ["Ga", 0.4339, 0.9169, 0.372], ["Ga", 0.7448, 0.9835, 0.0038], ["Tb", 0.0655, 0.5686, 0.402], ["Ga", 0.6882, 0.2281, 0.1396], ["Ga", 0.0816, 0.1348, 0.7854], ["Ga", 0.3092, 0.5317, 0.0418], ["O", 0.3706, 0.3618, 0.704], ["O", 0.348, 0.0059, 0.0106], ["O", 0.4, 0.0976, 0.6993], ["Tb", 0.3539, 0.6751, 0.2585], ["Ga", 0.995, 0.881, 0.0464], ["O", 0.3942, 0.786, 0.0453], ["O", 0.3919, 0.5987, 0.6221], ["Tb", 0.4538, 0.1977, 0.3375], ["O", 0.2011, 0.6085, 0.1617], ["O", 0.052, 0.9877, 0.1427], ["O", 0.6883, 0.658, 0.1732], ["O", 0.4086, 0.442, 0.935], ["Ga", 0.5191, 0.6577, 0.5129], ["Tb", 0.7608, 0.2683, 0.8115], ["O", 0.4707, 0.8999, 0.8213], ["O", 0.5092, 0.2787, 0.4989], ["O", 0.9004, 0.3933, 0.8721], ["Tb", 0.7779, 0.8799, 0.4769], ["O", 0.835, 0.5, 0.1173], ["O", 0.7574, 0.0769, 0.1301], ["Tb", 0.7946, 0.5355, 0.926], ["Tb", 0.1123, 0.9208, 0.3273], ["O", 0.6284, 0.2107, 0.9828], ["O", 0.1219, 0.1, 0.3784], ["O", 0.9281, 0.9784, 0.3909], ["O", 0.7283, 0.0602, 0.8498], ["O", 0.6631, 0.714, 0.4351]]}, "run_times": ["r²SCAN and HSE06 on the channel in our DFT code, 2 runs (3 to 12 atoms): 24 to 45 s each on 16 vCPUs (AMD EPYC, Intel Xeon).", "melt, quench and vibrations of the glass with PET-MAD, 6 runs (110 atoms): 2,431 to 2,535 s each on 4 vCPUs (AMD EPYC).", "r²SCAN relaxation of the glass in our DFT code, 6 runs (110 atoms): 120 to 667 s each on 16 vCPUs (AMD EPYC).", "levels of the glass in our DFT code, once with HSE06 and twice with dielectric-dependent PBE0, 6 runs (110 atoms): 600 to 714 s each on 16 vCPUs (AMD EPYC, Intel Xeon).", "melt and quench of the film with PET-MAD, 16 runs (142 atoms): 2,154 to 3,027 s each on 4 vCPUs (AMD EPYC).", "relaxation of the sheet on the film with PET-MAD and D3, 16 runs (178 atoms): 396 to 761 s each on 4 vCPUs (AMD EPYC).", "r²SCAN+rVV10 relaxation of the stack in our DFT code, 15 runs (178 atoms): 100 to 294 s each on 16 vCPUs (AMD EPYC, Intel Xeon).", "r²SCAN+rVV10 relaxation of the stack in our DFT code, with no result as it stopped with an error, 2 runs: 269 to 291 s each on 16 vCPUs (AMD EPYC)."]}